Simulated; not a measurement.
{"formula": "CaTi2SnO6", "space_group": "Amm2", "property": "Raman spectrum", "method": {"name": "harmonic modes at Γ, from force constants, Born charges and Raman tensors by perturbation theory in r²SCAN, with Placzek's formula for a powder's areas at 532 nm and 300 K, off resonance", "program": "The DFT code, with our own scripts for the modes, their symmetries and their areas", "known_error": "In our tests on 40 insulators, half of 110 measured Raman lines were met within 1.4%, and nine in ten within 7%; the line of largest area was the one that is measured strongest in 8 of 10 crystals (whose spectra we took from memory), and no efficiency was set against a measured one."}, "notes": ["Strongest means of largest area. Widths aren't calculated, and a narrow line may stand taller.", "Only a few kinds of bond are examined in naming a mode's motion, so it may also stretch others.", "Stability away from Γ wasn't calculated.", "The values leave out spin–orbit coupling.", "The remaining notes are on the crystal's structure and ground state.", "The gap in r²SCAN is typically 20 to 30% too narrow, by our tests."], "caution": "Some of these results are doubtful; see the notes after them.", "structure": {"cell": {"a": 3.711, "b": 7.502, "c": 9.218}, "sites": [["Ca", "2a", 0, 0, 0], ["Ti", "4e", 0.5, 0.2485, 0.281], ["Sn", "2a", 0, 0, 0.4975], ["O", "2b", 0.5, 0, 0.366], ["O", "2b", 0.5, 0, 0.8191], ["O", "4d", 0, 0.2383, 0.3482], ["O", "4e", 0.5, 0.1964, 0.0974]], "relaxed_in": "r²SCAN", "starting_structure": "a calculated one, made by putting other elements into a structure from the Materials Project or the Crystallography Open Database and relaxing it with the learned potential PET-OMat"}, "values": {"lines_allowed_by_symmetry": 27, "strongest_line_cm-1": 301, "strongest_line_percent_of_area": 11, "strongest_line_efficiency_1e-9_per_cm_per_sr": 230, "total_efficiency_1e-9_per_cm_per_sr": 2000, "lines": [{"frequency_cm-1": 109, "symmetry": "B2", "area_percent_of_strongest": "<1", "kinetic_energy_and_motion": "Sn 34%, Ti 34%, O 21%"}, {"frequency_cm-1": 116, "symmetry": "B1", "area_percent_of_strongest": 12, "kinetic_energy_and_motion": "Sn 60%, Ca 20%"}, {"frequency_cm-1": 137, "symmetry": "A1", "area_percent_of_strongest": 9, "kinetic_energy_and_motion": "Ca 39%, Sn 39%"}, {"frequency_cm-1": 159, "symmetry": "B2", "area_percent_of_strongest": 22, "kinetic_energy_and_motion": "O 39%, Ti 31%, Sn 24%"}, {"frequency_cm-1": 176, "symmetry": "A2", "area_percent_of_strongest": 27, "kinetic_energy_and_motion": "Ti 68%, O 32%"}, {"frequency_cm-1": 185, "symmetry": "B1", "area_percent_of_strongest": 2, "kinetic_energy_and_motion": "Ca 69%, Ti 17%"}, {"frequency_cm-1": 219, "symmetry": "A1", "area_percent_of_strongest": 42, "kinetic_energy_and_motion": "O 67%, Ca 28%"}, {"frequency_cm-1": 240, "symmetry": "B2", "area_percent_of_strongest": 13, "kinetic_energy_and_motion": "Ca 61%, O 21%, Ti 17%"}, {"frequency_cm-1": 241, "symmetry": "A1", "area_percent_of_strongest": 87, "kinetic_energy_and_motion": "O 49%, Sn 21%, Ca 16%"}, {"frequency_cm-1": 257, "symmetry": "B2", "area_percent_of_strongest": 10, "kinetic_energy_and_motion": "O 73%"}, {"frequency_cm-1": 259, "symmetry": "A2", "area_percent_of_strongest": 10, "kinetic_energy_and_motion": "O 76%, Ti 24%"}, {"frequency_cm-1": 269, "symmetry": "B1", "area_percent_of_strongest": 3, "kinetic_energy_and_motion": "O 94%"}, {"frequency_cm-1": 298, "symmetry": "A1", "area_percent_of_strongest": 56, "kinetic_energy_and_motion": "O 95%"}, {"frequency_cm-1": 301, "symmetry": "B1", "area_percent_of_strongest": 100, "kinetic_energy_and_motion": "O 65%, Ti 35%"}, {"frequency_cm-1": 309, "symmetry": "B2", "area_percent_of_strongest": 93, "kinetic_energy_and_motion": "O 71%, Ti 28%; stretches Ti–O"}, {"frequency_cm-1": 359, "symmetry": "B2", "area_percent_of_strongest": 19, "kinetic_energy_and_motion": "O 89%"}, {"frequency_cm-1": 372, "symmetry": "A1", "area_percent_of_strongest": 17, "kinetic_energy_and_motion": "O 53%, Ti 44%"}, {"frequency_cm-1": 397, "symmetry": "A1", "area_percent_of_strongest": 19, "kinetic_energy_and_motion": "O 79%, Ti 19%"}, {"frequency_cm-1": 405, "symmetry": "B1", "area_percent_of_strongest": 30, "kinetic_energy_and_motion": "O 96%"}, {"frequency_cm-1": 457, "symmetry": "A1", "area_percent_of_strongest": 17, "kinetic_energy_and_motion": "O 85%"}, {"frequency_cm-1": 492, "symmetry": "A1", "area_percent_of_strongest": 5, "kinetic_energy_and_motion": "O 57%, Ti 41%"}, {"frequency_cm-1": 542, "symmetry": "B2", "area_percent_of_strongest": 53, "kinetic_energy_and_motion": "O 97%; stretches Ti–O"}, {"frequency_cm-1": 544, "symmetry": "A2", "area_percent_of_strongest": 62, "kinetic_energy_and_motion": "O 92%; stretches Ti–O"}, {"frequency_cm-1": 591, "symmetry": "B1", "area_percent_of_strongest": 44, "kinetic_energy_and_motion": "O 96%; stretches Ti–O"}, {"frequency_cm-1": 648, "symmetry": "B2", "area_percent_of_strongest": 40, "kinetic_energy_and_motion": "O 83%, Ti 17%; stretches Ti–O"}, {"frequency_cm-1": 789, "symmetry": "A1", "area_percent_of_strongest": 63, "kinetic_energy_and_motion": "O 76%, Ti 24%; stretches Ti–O"}, {"frequency_cm-1": 836, "symmetry": "B2", "area_percent_of_strongest": 22, "kinetic_energy_and_motion": "O 80%, Ti 19%; stretches Ti–O"}], "optical_modes_by_where_symmetry_allows_them": {"Raman": "3A2", "Raman and infrared": "9A1 + 6B1 + 9B2"}, "mean_electronic_permittivity": 5.07}, "ground_state": {"method": "r²SCAN", "program": "dft", "energy_above_hull_meV_per_atom": 39, "magnetic_order": "none"}, "notes_on_the_results": {"notes": ["The line at 309 cm⁻¹ is 93% as strong as the strongest, so a small error could make them change places.", "In the vibration at 301 cm⁻¹, with the largest move of an atom taken as 0.1 Å, the first-order changes of length include −0.05 to +0.05 Å for Ti–O (1.74 to 2.02 Å long, and changing most at 1.96), −0.03 to +0.03 Å for Sn–O (2.22 to 2.26 Å long, and changing most at 2.22) and −0.08 to +0.08 Å for Ca–O (2.41 to 2.53 Å long, and changing most at 2.49).", "For the three strongest lines, the sites with at least 15% of the kinetic energy are: O2 (47%) and Ti (35%) in the B1 line at 301 cm⁻¹; O3 (57%) and Ti (28%) in the B2 line at 309 cm⁻¹; O4 (35%), Sn (21%) and Ca (16%) in the A1 line at 241 cm⁻¹. An element's sites are numbered in the structure's order.", "With a least direct gap of only 1.95 eV in r²SCAN, the Raman strengths are rough, and in our test a gap of 1.2 eV gave ZnO the wrong strongest line. They grow fast as a gap narrows, so any error in the gap shows in them, and a laser of 2.33 eV that is near the real gap, or above it, gives other strengths, by resonance.", "Polar modes are given at their transverse frequencies, with only the Raman area that is scattered within about 15 cm⁻¹ of those. Their longitudinal and oblique waves scatter at other frequencies, up to 891 cm⁻¹, and are left out of the lines, the total and the shares."]}, "run_times": {"this_property": ["r²SCAN DFPT Γ-point phonons, permittivity and Born charges with their ground state (10 atoms, 120 k-points, further k-points of its own for the field's response): 27 s on 16 vCPUs (AMD EPYC).", "r²SCAN DFPT Raman tensors and χ⁽²⁾ with their ground state (10 atoms, 96 k-points, further k-points of its own for the field's response): 1.9 min on 16 vCPUs (Intel Xeon).", "Together these used 37 vCPU-minutes."]}}